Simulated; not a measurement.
{"formula": "NaOsO3", "space_group": "Pnma", "property": "the elastic constants, and the bulk, shear and Young's moduli", "method": {"name": "small strains, starting from the crystal as relaxed in PBE", "program": "our DFT code", "run_in": "PBE", "as_run": ["Our DFT code strained the relaxed crystal, in PBE."], "in_general": "The cell is strained slightly along each independent direction, its atoms are relaxed, and the elastic constants are read from the stresses, in the ground state's own method and magnetic order. The moduli are Hill's means for a dense polycrystal at 0 K. They say how a perfect crystal gives at first, and nothing of when it yields or breaks. Our DFT code, VASP or ABINIT gives the forces and stresses, and our own scripts fit the constants to them. Outside our DFT code they also relax the atoms, and they correct VASP's stress for its cutoff."}, "notes": ["Our DFT code strained the relaxed crystal, in PBE."], "values": {"bulk_modulus_in_GPa": 153, "shear_modulus_in_GPa": 90, "Young's_modulus_in_GPa": 225}, "structure": {"cell": {"a": 5.42, "b": 7.629, "c": 5.373}, "sites": [["Na", "4c", 0.0324, 0.25, 0.4922], ["Os", "4a", 0, 0, 0], ["O", "4c", 0.4907, 0.25, 0.5789], ["O", "8d", 0.212, 0.5397, 0.7109]], "relaxed_in": "PBE", "starting_structure": "a calculated one from the Materials Project"}, "notes_on_the_results": {"notes": ["Elastic constants in GPa (atoms relaxed under strains of about 1%, x along a and y in the plane of a and b): C₁₁ = 267, C₁₂ = 70.1, C₁₃ = 134, C₂₂ = 340, C₂₃ = 53.7, C₃₃ = 254, C₄₄ = 67.2, C₅₅ = 138, C₆₆ = 70.8.", "A polycrystal, by Hill's mean: bulk modulus 153 GPa, shear modulus 89.8 GPa, Young's modulus 225 GPa, Poisson's ratio 0.25."]}, "run_times": {"this_calculation": ["Our DFT code, PBE relaxation in a fixed cell for the elastic constants, 7 runs (20 atoms, 1,296 k-points, spin-polarised): from 3.0 min (4 steps) to 12 min (5 steps) on 16 vCPUs, summing to 52 min.", "Our DFT code, PBE single point for the elastic constants (20 atoms, 1,296 k-points, spin-polarised): 76 s on 16 vCPUs (AMD EPYC).", "Together these used 14 vCPU-hours."]}}